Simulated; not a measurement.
{"title": "NF₃ breaking its N–F bond, on bare Nb(110)", "sort": "an etchant's dissociation", "process": "chemical etching, by neutral molecules or atoms in a vacuum, with no ions, light or solvent", "equation": "the surface + NF₃(g) → 3 F (each on 3 Nb) + N (on 3 Nb)", "notation": "A star marks an atom that is bound to the rest of the solid, a dot a dangling bond, and (g) one molecule or atom in the gas.", "surface": "bare Nb(110).", "molecules": ["NF₃, nitrogen trifluoride"], "series": [{"series": "A molecule breaks one of its bonds on a bare surface (the surface: bare Nb(110))", "what_changes": "the etchant", "here": "NF₃"}, {"series": "A molecule breaks one of its bonds on a bare surface (the etchant: NF₃)", "what_changes": "the surface and its site", "here": "bare Nb(110)"}], "method": {"slab": "The slab was cut from the bulk crystal, with 4 atomic layers. The lowest 2 are held at the bulk's places. For this record DFT relaxed all but the 32 held atoms of the slab's 64 (Nb₆₄), in a periodic cell of 11.41 by 11.41 Å at 109° (1.23 nm²) that is 25 Å high.", "dft": "Plane-wave PAW DFT, with a cutoff of 570 eV (around which the plane waves fade out), a 3×3 mesh of k-points centred on Γ, Gaussian smearing of 0.2 eV and a dipole correction. Each gas is one molecule in a box, at the same cutoff. Structures were converged on r²SCAN+rVV10's own forces, to 0.03 eV/Å unless a doubt says otherwise, by our optimiser, in which a learned potential only chooses the next point. Each energy is then a single point with a search for lower electronic states, magnetic ones included. The values in rev-vdW-DF2 and RPBE are such single points on r²SCAN+rVV10's structures, and not those methods' own minima or saddles. RPBE has no dispersion term, so can put a state that dispersion binds, as it does a large adsorbed molecule, far too high.", "search": "Paths were searched with the potential PET-MAD (PET-MAD-S 1.6, learned from r²SCAN without spin), with D3(BJ) added. From 3 choices of reacting atoms it relaxed 80 poses with the bonds half made, tried to climb from 6 of them to saddles, and drove the bonds from 10 other starts, and found 8 paths, repeats included. The choices were of these sorts: with only F drawn to Nb; with F drawn to Nb and N to Nb. 2 of the lowest paths were then tried in DFT. The record gives one that runs downhill from the gas if there is one, and otherwise the lowest, preferring those without side reactions. A lower path, or another reaction altogether, may exist. Any barrier between the gas and the path's start wasn't searched for in DFT. Beside those counts, a second search from 23 new starts, with another learned potential, offered DFT no further path. The lowest product was sought from poses of the whole gas, and then by 1096 relaxations in another learned potential, with the fragments set down at random sites or as in like cases' products. DFT relaxed 5 of the forms that those searches gave. The times that are listed leave out those searches' runs on the potentials.", "zero_point_terms": "They are harmonic, from the vibrations of 5 atoms at and around the reacting bonds, with all the others held.", "warnings": "The optimiser's points go through the program's interface for dynamics, which can warn of a trajectory's energy whenever the search jumps to an unrelated structure. A real change of electronic state at a given structure shows against its single point, and is then listed as a doubt."}, "known_errors": ["This sort of step hasn't been checked against measurements. Where 17 saddles from the same search were set against experiments, mostly for small molecules on silicon and metals, r²SCAN+rVV10's energy from the gas was off by 0.38 eV on average (70% of their mean size), and too low in 16. In a related check of 14 measured bonds of H, O, Cl and I atoms to metals, r²SCAN+rVV10 overbound by a mean 12% (28% in the four with a halogen), where RPBE erred by 5%.", "In a random 44 steps with a whole barrier, a harder search from another seed moved that by a mean 0.04 eV (3%), and lowered no highest saddle by over 0.05 eV, but in two it found only a barrier 0.3 or 0.5 eV (5 or 48%) higher. Of eight with a partial or stray path, it lowered one by 1.05 eV (75% of those barriers' mean). Of 11 with no barrier, it gave a saddle in one. ", "Energies are electronic ones, extrapolated to no smearing, with no zero-point, thermal or entropy terms and no spin–orbit coupling. They hold for this slab and coverage, and the slab's size wasn't varied for this case."], "doubts": ["Some of these results are doubtful; see the notes after them."], "reacting_bonds": {"mechanism_searched": "One N–F bond parts. The halves were drawn towards open atoms of the surface, but are free to end anywhere, or to part further.", "site_and_mechanism": "with only F drawn to Nb", "bonds_to_break": ["F66–N65"], "pairs_that_the_search_drew_together": ["Nb49–F66"]}, "outcome": "No barrier was found along this path. DFT followed it downhill to the reacted state. It starts 0.34 eV below the reactants apart, with the gas's nearest atom 2.5 Å from one of the surface's. That took a rough scan of the bonds' lengths out of a shallow minimum, which rose by no more than 0.04 eV. The lowest product found with the same fragments as the path's end is 3 F (each on 3 Nb) + N (on 5 Nb). A separate search gave no usable product with just one of the gas's bonds parted.", "values": [{"quantity": "barrier from the path's start to its end", "definition": "No saddle was found, in r²SCAN+rVV10. The other methods didn't test that.", "eV": {"r²SCAN+rVV10": 0.0}}, {"quantity": "adsorption energy", "definition": "The energy of the path's start less that of the reactants apart. It's negative where the gas binds, before it reacts. Only places near the reacting sites were searched.", "eV": {"r²SCAN+rVV10": -0.34, "rev-vdW-DF2": -0.25, "RPBE": 0.24}, "agreement": "The slab's 2 methods with dispersion agree on the sign, and span 0.09 eV, or 26% of r²SCAN+rVV10's value. RPBE, without dispersion, has the opposite sign to r²SCAN+rVV10.", "zero_point_term_to_add_eV": {"r²SCAN+rVV10": -0.01}}, {"quantity": "reaction energy", "definition": "The energy of the path's end less that of the reactants apart. It's negative where the step releases energy. The product is the minimum in which this path ends, and may not be the lowest.", "eV": {"r²SCAN+rVV10": -15.52, "rev-vdW-DF2": -14.23, "RPBE": -12.94}, "agreement": "The slab's 2 methods with dispersion agree on the sign, and span 1.29 eV, or 8% of r²SCAN+rVV10's value. RPBE, without dispersion, has the same sign as r²SCAN+rVV10.", "zero_point_term_to_add_eV": {"r²SCAN+rVV10": -0.02}}, {"quantity": "reaction energy to the lowest product found", "definition": "The energy of splitting into the same fragments, to the lowest product of a separate search over sites and conformers, which a learned potential proposed and DFT relaxed. No path to that product was calculated. This case's series take this value. In it N65 is bonded to Nb62, Nb51, Nb63, Nb50 and Nb35; F66 is bonded to Nb60, Nb64 and Nb61; F67 is bonded to Nb63, Nb59 and Nb64; F68 is bonded to Nb62, Nb57 and Nb61. The lowest product also has Nb51–Nb62 parted, which its energy includes.", "eV": {"r²SCAN+rVV10": -16.47, "rev-vdW-DF2": -15.09, "RPBE": -13.59}, "agreement": "The slab's 2 methods with dispersion agree on the sign, and span 1.38 eV, or 8% of r²SCAN+rVV10's value. RPBE, without dispersion, has the same sign as r²SCAN+rVV10."}], "states": {"about": "All of these are r²SCAN+rVV10's, unless a key names another method. An atom's number is its place in the cell, and a bonded neighbour is any atom within about 1.3 times the sum of the covalent radii, which at a saddle can be a mere contact. Energies count from the surface before the step, with any arriving gas far away. Where a molecule has no bound empty level, its LUMO is a state of its box. A d band's centre is taken from 10 eV below the Fermi level to 5 eV above. The dipole is the whole cell's, and is positive where its positive end is on top.", "in_order": [{"state": "the surface before the step", "is": "a minimum", "bonded_neighbours_Å": {"Nb49": "10 Nb at 2.77 to 3.29"}, "bader_charges_e": {"Nb49": -0.11}, "work_function_eV": 4.67, "d_band_centres_from_the_fermi_level_eV": {"Nb49": 0.74}, "dipole_e_Å": 0.04}, {"state": "the arriving gas", "is": "a molecule of NF₃", "lengths_Å": {"F66–N65": 1.38}, "bonded_neighbours_Å": {"N65": "F67 1.38, F68 1.38, F66 1.38", "F66": "N65 1.38"}, "bader_charges_e": {"N65": 0.88, "F66": -0.29}, "homo_lumo_gap_eV": {"r²SCAN+rVV10": 8.08}}, {"state": "the path's start", "is": "a minimum", "energy_eV": -0.34, "lengths_Å": {"F66–N65": 1.39, "Nb49–F66": 3.34}, "bonded_neighbours_Å": {"Nb49": "N65 2.46, 10 Nb at 2.85 to 3.29", "N65": "F66 1.39, F67 1.39, F68 1.39, Nb49 2.46", "F66": "N65 1.39"}, "bader_charges_e": {"Nb49": 0.08, "N65": 0.71, "F66": -0.29, "sum over the atoms from the gas": -0.17}, "work_function_eV": 4.47, "dipole_e_Å": 0.16, "other_bonds_since_the_reactants": "Nb49–N65 formed"}, {"state": "the path's end", "is": "a minimum", "energy_eV": -15.52, "lengths_Å": {"F66–N65": 3.31, "Nb49–F66": 4.04}, "bonded_neighbours_Å": {"Nb49": "N65 2.02, F67 2.23, 10 Nb at 2.74 to 3.56", "N65": "Nb61 1.95, Nb50 1.99, Nb49 2.02", "F66": "Nb60 2.21, Nb61 2.23, Nb64 2.26"}, "bader_charges_e": {"Nb49": 0.69, "N65": -1.43, "F66": -0.78, "sum over the atoms from the gas": -3.77}, "work_function_eV": 4.62, "dipole_e_Å": 0.06, "other_bonds_since_the_reactants": "Nb49–N65, Nb49–F67, Nb50–N65, Nb52–F67, Nb57–F68, Nb60–F66, Nb61–N65, Nb61–F66 and 4 more formed, and N65–F67 and N65–F68 parted"}]}, "structures": {"about": "Positions in Å of the reacting groups and the atoms that hold them, with the vacuum along +z. The minima and saddles are r²SCAN+rVV10's. The slab is periodic in its plane, so two bonded atoms may be printed a cell apart.", "the path's start": "Nb49 3.81 5.38 13.01; Nb50 2.83 8.09 12.90; Nb52 4.76 2.67 12.89; Nb57 -1.91 5.38 12.90; Nb60 -0.95 2.69 12.89; Nb61 0.93 5.38 12.89; Nb62 -0.02 8.08 12.90; Nb64 1.91 2.70 12.88; N65 3.85 5.48 15.46; F66 3.13 4.53 16.17; F67 5.10 5.37 16.06; F68 3.37 6.66 16.04", "the path's end": "Nb49 4.05 5.24 13.10; Nb50 2.82 7.98 12.97; Nb52 4.92 2.50 12.95; Nb57 -2.07 5.44 12.93; Nb60 -0.87 2.71 12.97; Nb61 1.01 5.48 13.09; Nb62 -0.12 8.12 12.95; Nb64 1.99 2.64 13.00; N65 2.56 6.28 13.98; F66 0.53 3.70 14.35; F67 3.50 3.48 14.36; F68 -0.59 6.31 14.33"}, "notes_on_the_results": {"doubts": ["By the path's end, N65–F67 and N65–F68 parted too. The search didn't ask for that, and the energies include it."]}, "run_times": ["search for the step's paths with the learned potential PET-MAD and D3(BJ) (68 atoms): 1,472 s on 16 vCPUs (AMD EPYC).", "starts for a second search with the learned potential PET-MAD and D3(BJ) (68 atoms): 187 s on 8 vCPUs (AMD EPYC).", "searches for saddles and their ends with a learned potential, and not DFT (68 atoms): 152 s on one shared H100.", "r²SCAN+rVV10 relaxation, with the learned potential PET-MAD choosing the steps, 7 runs (64 to 68 atoms): 190 to 2,942 s each on 16 vCPUs (AMD EPYC 9755, Intel Xeon, Intel Xeon 6975P-C).", "r²SCAN+rVV10 single point, with a search for lower electronic states, 9 runs (64 to 68 atoms): 893 to 2,022 s each on 16 vCPUs (AMD EPYC, AMD EPYC 9755, Intel Xeon, Intel Xeon 6975P-C).", "r²SCAN+rVV10 relaxation of a molecule in the DFT code, with the learned potential PET-MAD choosing the steps (4 atoms): 17 s on 8 vCPUs (AMD EPYC).", "r²SCAN+rVV10 single point of a molecule in the DFT code, with a search for lower electronic states (4 atoms): 14 s on 8 vCPUs (AMD EPYC).", "r²SCAN+rVV10 search for saddles and their ends in the DFT code, with the learned potential PET-MAD choosing the steps (68 atoms): 12,160 s on 16 vCPUs (Intel Xeon).", "rev-vdW-DF2 single point, with a search for lower electronic states, 2 runs (64 to 68 atoms): 442 to 928 s each on 16 vCPUs (AMD EPYC, AMD EPYC 9755).", "RPBE single point, with a search for lower electronic states, 2 runs (64 to 68 atoms): 439 to 743 s each on 16 vCPUs (AMD EPYC, AMD EPYC 9755).", "rev-vdW-DF2 single point of a molecule in the DFT code, with a search for lower electronic states (4 atoms): 11 s on 8 vCPUs (AMD EPYC).", "RPBE single point of a molecule in the DFT code, with a search for lower electronic states (4 atoms): 6 s on 8 vCPUs (AMD EPYC).", "rev-vdW-DF2 single points on 2 structures in the DFT code, with a search for lower electronic states (68 atoms): 1,294 s on 16 vCPUs (AMD EPYC).", "RPBE single points on 2 structures in the DFT code, with a search for lower electronic states (68 atoms): 1,212 s on 16 vCPUs (Intel Xeon 6975P-C).", "r²SCAN+rVV10 force constants by finite differences in the DFT code, 3 runs (64 to 68 atoms): 268 to 2,642 s each on 16 vCPUs (AMD EPYC, Intel Xeon).", "r²SCAN+rVV10 force constants by finite differences in the DFT code (4 atoms): 47 s on 8 vCPUs (AMD EPYC)."]}